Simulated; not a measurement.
{"property": "XPS core-level shifts at a defect", "host": "Hf₀.₅Zr₀.₅O₂ in hafnia's polar orthorhombic form, with Hf and Zr in alternate (001) planes", "formula": "HfZrO4", "space_group": "Pc", "defect": "Al on a site of Zr next to Y on a site of Hf", "symbol": "Al_Zr–Y_Hf(-2)", "charge": -2, "series": ["Core-level shifts of Y in Hf₀.₅Zr₀.₅O₂ in hafnia's polar orthorhombic form, with Hf and Zr in alternate (001) planes", "Core-level shifts of Al in Hf₀.₅Zr₀.₅O₂ in hafnia's polar orthorhombic form, with Hf and Zr in alternate (001) planes", "Core-level shifts of the host's atoms around a guest on a site of Zr next to Y on a site of Hf in Hf₀.₅Zr₀.₅O₂ in hafnia's polar orthorhombic form, with Hf and Zr in alternate (001) planes"], "method": "Every value is calculated by DFT, and not measured, in the plane-wave PAW program VASP 6.6.1. The cell has 144 sites, on a lattice from r²SCAN in our DFT code, with one mean-value k-point, a cutoff of 410 eV and the PAW files Al_GW, Hf_sv_GW, O, Y_sv and Zr_sv. The start is the lowest state of this charge in an earlier search of many sites, shapes and spins, in r²SCAN and HSE06. Its relaxation is in the meta-GGA r²SCAN, as a closed shell. That state's bonds, charges and core levels are used to choose at most three atoms, within 5.5 Å of the defect. On that structure, r²SCAN, the screened hybrid HSE06 and the GGA PBEsol give each one's binding energy as the difference of two total energies (ΔSCF), without and with a whole core hole. Its electron leaves the cell, the valence electrons relax, and the atoms and the other core electrons are held. The hole has no spin, and there is no spin–orbit coupling. Such an energy holds a constant of the PAW file, so only its shift is given, from a reference in the same supercell. Our own code aligns each cell with the perfect one by its far atoms' core levels, and takes out the potential of a charged defect's images, as Kumagai and Oba's point charges (Phys. Rev. B 89, 195205) in the crystal's calculated static permittivity. Bader charges are from critic2, with the smooth valence density summed in the whole density's basins, so they can differ from all-electron ones. The warm-ups start from neutral atoms' density, which in a charged cell draws a harmless warning from VASP's mixer (BRMIX).", "definitions": "A positive shift is to a higher binding energy. It's that between two peaks of one sample, with one Fermi level, in the limit of few defects. A defect that moves the Fermi level also moves all the peaks together, which isn't counted. A charged defect's own potential is counted, with no screening by free carriers or by a nearby defect of the other sign. The initial-state part is from the Kohn–Sham core level in the ground state, and the screening part is the rest, which is negative where the electrons screen the hole better than at the reference. The final state is the one that an SCF with a closed shell reached, and there are no satellites, widths or intensities. Few atoms lie beside a dilute defect, so a shift doesn't show that its peak could be seen. A small v is a vacancy.", "lab_check": "This method missed its lab check, whose mark was a mean miss of 25%. On 36 shifts of a host's atom with one or two known bonds changed, r²SCAN's mean miss was 0.63 eV, or 56% of the measured shifts' mean size (59% in HSE06 and 52% in PBEsol). Of the 34 that were measured at 0.3 eV or more, it gave 33 the right sign and 1 almost no shift, but it gave the smaller shift of Si–H in silicon the wrong sign. All are lines of O, C, Si, Ge or As, so no metal's line was checked, and none was measured at a lone defect in a bulk crystal. They are of the same bond at a surface, at an interface or in a film, where its strain, screening and charge differ. Our shift was too large in 13 of the 14 where our defect was charged (mostly O–H), and too small in 15 of the 22 where it was neutral. On 6 shifts between two forms of a guest, mostly in heavily doped or implanted samples, r²SCAN's mean miss was 2.55 eV (89%), with every sign right. Most of that miss is from two shifts in SiO₂ between forms of opposite charge, which it made about 2.5 times too large.", "known_error": "In our tests in r²SCAN, a cell about twice as large moved 35 shifts at 16 charged defects by a mean 0.02 eV (1.5% of their mean size) and at most 0.08, and 12 shifts at 6 neutral ones by a mean 0.04 eV (6%) and at most 0.15, at a deep defect in silicon. A cutoff of 600 eV with harder PAW files for the light elements moved 20 shifts by a mean 0.01 eV (0.7%). Like atoms' core levels in the perfect cells differ by up to 0.04 eV, and mostly by under 0.01, so a shift of under 0.1 eV means little. Searching 61 defects again, with three times the random moves, found a lower state at 7 of their 183 stable charges (4%).", "notes": ["In our tests on a few gas molecules, the frozen core of this PAW file for Al put two Al 2p shifts a mean 0.15 eV (12%) off all-electron ΔSCF's in PySCF."], "lines": [{"line": "Y 3d", "atom": "Y1", "which": "the defect's own Y", "neighbours_in_r²SCAN": "7 O at 2.14 to 2.41 Å", "Bader_charge_in_r²SCAN_e": 2.24, "against": "the line of Y_Hf(-1) in the same crystal", "shift_eV": {"r²SCAN": -0.04, "HSE06": -0.03, "PBEsol": -0.04}, "agreement_between_methods": "The three methods agree that it's within 0.1 eV of zero. They span 0.01 eV.", "parts_in_r²SCAN_eV": {"initial_state": -0.03, "screening": -0.01}, "alignment_and_images_included_in_r²SCAN_eV": -0.22, "reference_sites_in_r²SCAN": [{"neighbours": "7 O at 2.16 to 2.35 Å", "Bader_charge_e": 2.24}]}, {"line": "Al 2p", "atom": "Al2", "which": "the defect's own Al", "neighbours_in_r²SCAN": "6 O at 1.86 to 2.09 Å", "Bader_charge_in_r²SCAN_e": 2.52, "against": "the line of Al_Hf(-1) in the same crystal", "shift_eV": {"r²SCAN": -0.2, "HSE06": -0.2, "PBEsol": -0.19}, "agreement_between_methods": "The three methods agree on the sign. They span 0.01 eV, or 5% of their mean size.", "parts_in_r²SCAN_eV": {"initial_state": -0.21, "screening": 0.01}, "alignment_and_images_included_in_r²SCAN_eV": -0.18, "reference_sites_in_r²SCAN": [{"neighbours": "6 O at 1.89 to 2.12 Å", "Bader_charge_e": 2.52}]}, {"line": "O 1s", "atom": "O3", "which": "the O whose bonds the defect changes most, or one of several such, which is on or near a site of its own, 1.9 Å from the nearest part of the defect", "neighbours_in_r²SCAN": "1 Al at 1.86 Å, 1 Zr at 2.09 Å and 1 Y at 2.30 Å", "Bader_charge_in_r²SCAN_e": -1.45, "against": "the line of O on the same kind of site in the perfect crystal", "shift_eV": {"r²SCAN": -0.71, "HSE06": -0.77, "PBEsol": -0.69}, "shift_from_the_mean_line_of_all_its_sites_eV": {"r²SCAN": -0.93, "HSE06": -1.0, "PBEsol": -0.91}, "agreement_between_methods": "The three methods agree on the sign. They span 0.08 eV, or 11% of their mean size.", "parts_in_r²SCAN_eV": {"initial_state": -0.84, "screening": 0.13}, "alignment_and_images_included_in_r²SCAN_eV": -0.4, "reference_sites_in_r²SCAN": [{"share": 0.25, "neighbours": "2 Hf at 2.12 to 2.24 Å and 2 Zr at 2.15 to 2.26 Å", "Bader_charge_e": -1.34, "shift_from_the_mean_eV": 0.21}, {"share": 0.25, "neighbours": "2 Hf at 2.13 to 2.25 Å and 2 Zr at 2.13 to 2.26 Å", "Bader_charge_e": -1.34, "shift_from_the_mean_eV": 0.23}, {"share": 0.25, "neighbours": "2 Hf at 2.04 to 2.13 Å and 1 Zr at 2.17 Å", "Bader_charge_e": -1.32, "shift_from_the_mean_eV": -0.22}, {"is_this_atom's": true, "share": 0.25, "neighbours": "2 Zr at 2.04 to 2.16 Å and 1 Hf at 2.13 Å", "Bader_charge_e": -1.32, "shift_from_the_mean_eV": -0.22}]}], "structure_in_r²SCAN": {"shape": "One Y lies on a 7-fold site of Hf, with 7 O at 2.14 to 2.41 Å. One Al lies 0.30 Å from a 7-fold site of Zr, with 6 O at 1.86 to 2.09 Å. Those two atoms are 3.65 Å apart.", "largest_force_eV_per_Å": 0.03, "triplet_above_the_closed_shell_at_this_structure_and_k_point_eV": 4.59, "nearest_and_most_shifted_atoms": {"columns": "atom, x, y and z (Å from the defect's middle), Bader charge (e), and initial-state shift (eV; Al 2p, Hf 4f, O 1s, Y 3d and Zr 3d) from its own site in the perfect crystal, or for one of the defect's own atoms from its reference", "rows": ["Y1 0.230 -1.236 -1.326 +2.24 -0.03", "Al2 -0.230 1.236 1.326 +2.52 -0.21", "O3 0.819 -0.120 0.602 -1.45 -0.84", "O4 -0.644 0.335 2.946 -1.42 -0.43", "O5 1.214 2.267 2.252 -1.42 -0.50", "O6 -1.765 0.328 0.412 -1.40 -0.40", "O7 -1.330 2.639 2.379 -1.39 -0.33", "O8 -0.964 2.595 -0.089 -1.41 -0.62", "O9 -0.715 0.420 -2.301 -1.34 -0.55", "O10 -1.179 -2.409 -0.079 -1.35 -0.47", "O11 2.070 -0.253 -2.218 -1.34 -0.50", "O12 1.557 -2.684 -0.077 -1.36 -0.39", "O13 1.386 -2.754 -2.695 -1.36 -0.52", "O14 -1.374 -2.404 -2.699 -1.34 -0.39", "O15 1.717 2.530 -0.319 -1.28 -0.83", "Hf16 -2.385 1.356 3.667 +2.64 -0.29", "Zr17 2.579 3.691 1.091 +2.66 -0.50", "Hf18 2.944 1.378 -1.445 +2.63 -0.54"]}, "references": {"Al_Hf(-1)": "One Al lies on a 7-fold site of Hf, with 6 O at 1.89 to 2.12 Å.", "Y_Hf(-1)": "One Y lies on a 7-fold site of Hf, with 7 O at 2.16 to 2.35 Å."}, "primitive_cell_Å": ["0.0000 5.0511 0.0000", "-0.0077 0.0000 5.0781", "5.2654 0.0000 -0.0080"], "supercell_matrix": [[-2, 1, -1], [1, -2, -1], [-1, -2, 1]], "nearest_image_Å": 12.5}, "run_times": ["r²SCAN relaxation in VASP, with core levels and a triplet's single point, 3 runs (144 atoms): 928 to 1,027 s each on 16 vCPUs (AMD EPYC, Intel Xeon).", "r²SCAN relaxation of the perfect cell in VASP, with core levels (144 atoms): 748 s on 16 vCPUs (AMD EPYC).", "r²SCAN single point in VASP, and its Bader charges in critic2, 4 runs (144 atoms): 177 to 251 s each on 16 vCPUs (AMD EPYC, Intel Xeon).", "r²SCAN single points without a core hole and with each, in VASP, from a semilocal warm-up, 4 runs (144 atoms): 366 to 1,231 s each on 16 vCPUs (AMD EPYC, Intel Xeon).", "HSE06 single point without a core hole, in VASP, from a semilocal warm-up, 4 runs (144 atoms): 1,220 to 1,790 s each on 16 vCPUs (AMD EPYC).", "HSE06 single point with a core hole, in VASP, from a semilocal warm-up, 9 runs (144 atoms): 953 to 1,565 s each on 16 vCPUs (AMD EPYC, Intel Xeon).", "PBEsol single points without a core hole and with each, in VASP, from a semilocal warm-up, 4 runs (144 atoms): 247 to 658 s each on 16 vCPUs (AMD EPYC).", "PBEsol single point without a core hole, in VASP, from a semilocal warm-up (144 atoms): 122 s on 16 vCPUs (AMD EPYC)."]}